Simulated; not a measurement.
{"formula": "Ti2IrAl3", "space_group": "P6_3/mmc", "property": "plasma frequency and Fermi velocity", "method": {"name": "r²SCAN", "program": "The DFT code and BoltzTraP2 26.3.1", "known_error": "In our tests on 28 metals, its plasma frequencies missed the measured ones by 13% in the median and were mostly too high, most of all in the magnets Fe and FeSn, at 1.7 and 2.6 times the measured."}, "notes": ["BoltzTraP2 interpolated the bands from 105 irreducible k-points. The sums over the Fermi surface are at 300 K, without spin–orbit coupling. The plasma frequency is Drude's, unscreened. All electrons are taken to have one mean free path λ, which isn't calculated. Correlations that make electrons heavier are left out.", "These are the figures of the magnetic order that is given, and can change much with that order.", "The remaining notes are on the crystal's structure and ground state.", "r²SCAN can give a metal moments that are too large, or that the real one lacks, and can choose the wrong order."], "structure": {"cell": {"a": 5.141, "c": 8.12}, "sites": [["Ti", "4f", "1/3", "2/3", 0.0646], ["Ir", "2a", 0, 0, 0], ["Al", "6h", 0.8314, 0.6628, 0.25]], "relaxed_in": "r²SCAN", "starting_structure": "a calculated one, made by putting other elements into a structure from the Materials Project or the Crystallography Open Database and relaxing it with the learned potential PET-OMat"}, "values": {"plasma_frequency_eV": 2.51, "rms_fermi_velocity_1e5_m_per_s": 2.69, "resistivity_times_mean_free_path_1e-16_ohm_m2": 23.2, "lowest_plasma_frequency_eV": 2.21, "highest_plasma_frequency_eV": 3.03, "resistivity_times_mean_free_path_along_best_axis_1e-16_ohm_m2": 17.2, "resistivity_times_mean_free_path_along_worst_axis_1e-16_ohm_m2": 28.1, "spin_polarisation_of_current_percent": 18}, "ground_state": {"method": "r²SCAN", "program": "dft", "energy_above_hull_meV_per_atom": 56, "magnetic_order": "ferromagnetic"}, "notes_on_the_results": {"notes": ["The plasma frequency is 2.21 eV in the ab plane and 3.03 along c, with a root mean square of 2.51.", "The resistivity times λ is 28.1 × 10⁻¹⁶ Ω m² in the ab plane and 17.2 along c, with a harmonic mean of 23.2.", "The mean plasma frequency is 1.93 eV for the majority spin and 1.61 eV for the minority spin, which add in squares. In these sums the two spins have 0.35 and 0.17 states per eV and atom, with root-mean-square velocities of 2.52 and 2.99 × 10⁵ m/s. With one relaxation time, the current's spin polarisation is 18%, in favour of the majority spin."]}, "run_times": {"this_property": ["r²SCAN single point with band energies, 3 runs (12 atoms, 600 k-points, spin-polarised): from 12 s (bands at 48 k-points) to 25 s (bands at 320 k-points) on 16 vCPUs (AMD EPYC), summing to 51 s.", "BoltzTraP2, band interpolation and Boltzmann transport, 2 runs (12 atoms, 15 bands): 4 s (48 irreducible k-points) and 5 s (105 irreducible k-points) on 4 vCPUs (AMD EPYC).", "Together these used 14 vCPU-minutes."]}}